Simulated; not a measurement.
{"formula": "BaClF", "space_group": "P4/nmm", "property": "the elastic constants, and the bulk, shear and Young's moduli", "method": {"name": "small strains, starting from the crystal as relaxed in PBE+D3", "program": "our DFT code", "run_in": "PBE+D3", "as_run": ["Our DFT code strained the relaxed crystal, in PBE+D3."], "in_general": "The cell is strained slightly along each independent direction, its atoms are relaxed, and the elastic constants are read from the stresses, in the ground state's own method and magnetic order. The moduli are Hill's means for a dense polycrystal at 0 K. They say how a perfect crystal gives at first, and nothing of when it yields or breaks. Our DFT code, VASP or ABINIT gives the forces and stresses, and our own scripts fit the constants to them. Outside our DFT code they also relax the atoms, and they correct VASP's stress for its cutoff."}, "notes": ["Our DFT code strained the relaxed crystal, in PBE+D3."], "values": {"bulk_modulus_in_GPa": 45, "shear_modulus_in_GPa": 20, "Young's_modulus_in_GPa": 52}, "structure": {"origin_choice": 2, "cell": {"a": 4.385, "c": 7.255}, "sites": [["Ba", "2c", 0.25, 0.25, 0.206], ["Cl", "2c", 0.25, 0.25, 0.6459], ["F", "2a", 0.75, 0.25, 0]], "relaxed_in": "PBE+D3", "starting_structure": "a measured one from the Crystallography Open Database"}, "notes_on_the_results": {"notes": ["Elastic constants in GPa (atoms relaxed under strains of about 1%, x along a and y in the plane of a and b): C₁₁ = 72.5, C₁₂ = 25.6, C₁₃ = 35.2, C₃₃ = 65.2, C₄₄ = 19.4, C₆₆ = 23.2.", "A polycrystal, by Hill's mean: bulk modulus 44.7 GPa, shear modulus 19.7 GPa, Young's modulus 51.5 GPa, Poisson's ratio 0.31."]}, "run_times": {"this_calculation": ["Our DFT code, PBE+D3 relaxation in a fixed cell for the elastic constants, 5 runs (6 atoms, 128 k-points): from 2 s (1 step) to 19 s (4 steps) on 4 vCPUs (Intel Xeon), summing to 65 s."]}}